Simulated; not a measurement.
{"case": "O in place of P at the interface of In₀.₅Al₀.₅P on In₀.₅Ga₀.₅P(001)", "method": "The results below are calculated by density functional theory, and not measured. Each follows the name of its functional. The learned potential PET-MAD relaxed 72 starting structures. From its lowest, undistorted sites, forms found in other regions and displacements of the best, r²SCAN in our DFT code (PAW, 500 eV, Gaussian smearing of 0.1 eV) relaxed 29 to 0.02 eV/Å on a shifted 3×3 k-mesh, and gave the listed sites' values on 7×7. The cell keeps the clean superlattice's size. HSE06, also in our DFT code, ran on the whole cell at r²SCAN's structures. Its value is its difference from r²SCAN on 2×2, added to r²SCAN's. Taking that on 2×2 with another shift instead moves the energies and shifts that are given by up to 0.01 eV. Band edges are the bulk crystal's in the same functional, placed in the cell by the potential at its atoms. A site has spin only where a moment is given, but HSE06 also allows it on the others that have no wide gap. Nothing has spin–orbit coupling.", "check_against_measurements": "Eight partition energies, of B, P and As between Si or Ge and SiGe and of Be and Zn at junctions on GaAs and InP, were compared with values worked out from measured concentrations, after scaling to the measured alloy where that differed. r²SCAN had the preferred side right in all eight and missed them by 0.05 eV (root mean square), and HSE06 by 0.07 eV, against 0.12 eV for guessing no preference. Arsenic was tested only against Ge, and the values on Si are means over two ordered alloys, of which that with 25% Ge gave P no preference. No measurement tested the segregation energies to the interface itself, the shifts, the offsets, any interstitial, any other dopant or host, or any other sort of junction.", "numerical_checks": "In 13 cases at such junctions, r²SCAN single points in VASP came within 0.02 eV of our DFT code's for one segregation energy each and any shift, and a finer k-mesh moved those by up to 0.02 eV. A longer search found no lower site for that energy. In eight more, with Li, Na, Cu, Br, Tl, Pb, Sc and Cd, r²SCAN in VASP came within 0.03 eV.", "limits": "This is one ordered interface at 0 K, with one dopant atom in each cell. It has no steps, dislocations, vacancies, clusters or second phases, which can dominate a real sample, and nothing tests whether so much of the dopant would dissolve.", "interface": "Calculated figures here are r²SCAN's, unless another method is named. The cell is a coherent (001) superlattice of 28 Å of In₀.₅Ga₀.₅P and 28 Å of In₀.₅Al₀.₅P, in the zinc-blende structure, at r²SCAN's lattice constant of In₀.₅Ga₀.₅P (a = 5.679 Å). The In₀.₅Al₀.₅P is compressed by 0.1% in the plane. The In₀.₅Ga₀.₅P is an ordered stand-in for the random alloy, in which every P has two In and two Ga neighbours. Its cations have the CuAu order, along an axis in the interface's plane. The In₀.₅Al₀.₅P is an ordered stand-in for the random alloy, in which every P has two In and two Al neighbours. Its cations have the CuAu order, along an axis in the interface's plane. The two crystals share a plane of P at each interface, which is counted with the crystal below it. The atoms and the period were relaxed in r²SCAN from the ideal lattice's sites. No intermixed or stepped interface was tried, and there are no dislocations.", "definitions": "The segregation energy is that of the cell with O on the lowest site found at the interface, less that with it on the lowest found in one side's interior, both in place of P. It is negative where the dopant prefers the interface, which reaches from about 3.5 Å under the boundary to 3.6 Å over it. The boundary is the height at which In₀.₅Ga₀.₅P, below, meets In₀.₅Al₀.₅P. The energies in sites count from that lowest site at the interface. Every cell is neutral and has one dopant, so in an interior too the dopants form a sheet. Its carriers can pass to the other side, 1 to 2 nm away, so that reference isn't a bulk crystal's at a set Fermi level. The shift is the rise that the dopant gives to the bands of In₀.₅Al₀.₅P against those of In₀.₅Ga₀.₅P, from the electrostatic potential at each side's deep atoms, followed along its slope to the boundary. Only one of the cell's two interfaces is doped. An offset is the edge of In₀.₅Al₀.₅P less that of In₀.₅Ga₀.₅P. It wasn't tried in place of In, Ga or Al or as an interstitial, where it may lie lower.", "warnings": ["There is no value at a lower density, so how far the results are from a lone dopant's is untested."], "dopant_density_in_1e14_per_cm2": 1.55, "segregation_energy_eV": {"from the interior of In₀.₅Ga₀.₅P": {"r2SCAN": -0.89, "HSE06": -0.89}, "from the interior of In₀.₅Al₀.₅P": {"r2SCAN": -0.01, "HSE06": -0.01}}, "band_offset_shift_eV": {"r2SCAN": 0.01, "HSE06": 0.0}, "lowest_site_at_the_interface": {"relaxed_in": "r2SCAN", "place": "the second atomic layer of In₀.₅Al₀.₅P", "sort": "in place of P", "height_over_the_boundary_A": 2.8, "neighbours": "2 Al at 1.79 Å", "replaces_atom": 85, "moved_off_that_site_A": 0.6, "moment_muB": {"r2SCAN": 1.0}}, "partition_energy_eV": {"inside In₀.₅Al₀.₅P less inside In₀.₅Ga₀.₅P": {"r2SCAN": -0.88, "HSE06": -0.88}}, "band_offsets_eV": {"r2SCAN": {"clean": {"valence": -0.23, "conduction": 0.32}, "doped": {"valence": -0.22, "conduction": 0.33}}, "HSE06": {"clean": {"valence": -0.23, "conduction": 0.28}, "doped": {"valence": -0.23, "conduction": 0.28}}}, "sites": [{"relaxed_in": "r2SCAN", "place": "the interior of In₀.₅Ga₀.₅P", "sort": "in place of P", "height_over_the_boundary_A": -14.5, "neighbours": "1 Ga at 1.93 Å and 2 In at 2.18 to 2.22 Å", "replaces_atom": 37, "moved_off_that_site_A": 0.6, "counts_as_the_interface": false, "energy_eV": {"r2SCAN": 0.91}}, {"relaxed_in": "r2SCAN", "place": "the interior of In₀.₅Ga₀.₅P", "sort": "in place of P", "height_over_the_boundary_A": -14.2, "neighbours": "2 Ga at 2.08 Å and 2 In at 2.38 Å", "replaces_atom": 37, "counts_as_the_interface": false, "energy_eV": {"r2SCAN": 0.89, "HSE06": 0.89}}, {"relaxed_in": "r2SCAN", "place": "the seventh atomic layer of In₀.₅Ga₀.₅P", "sort": "in place of P", "height_over_the_boundary_A": -8.2, "neighbours": "1 Ga at 1.93 Å and 2 In at 2.18 to 2.22 Å", "replaces_atom": 53, "moved_off_that_site_A": 0.6, "counts_as_the_interface": false, "energy_eV": {"r2SCAN": 0.91}}, {"relaxed_in": "r2SCAN", "place": "the third atomic layer of In₀.₅Ga₀.₅P", "sort": "in place of P", "height_over_the_boundary_A": -2.8, "neighbours": "2 Ga at 2.07 to 2.08 Å and 2 In at 2.38 Å", "replaces_atom": 69, "counts_as_the_interface": true, "energy_eV": {"r2SCAN": 0.91}, "band_offset_shift_eV": {"r2SCAN": null}}, {"relaxed_in": "r2SCAN", "place": "the first atomic layer of In₀.₅Ga₀.₅P", "sort": "in place of P", "height_over_the_boundary_A": 0.4, "neighbours": "1 Al at 1.79 Å and 2 In at 2.21 to 2.26 Å", "replaces_atom": 77, "moved_off_that_site_A": 0.7, "counts_as_the_interface": true, "energy_eV": {"r2SCAN": 0.4}, "band_offset_shift_eV": {"r2SCAN": null}}, {"relaxed_in": "r2SCAN", "place": "the second atomic layer of In₀.₅Al₀.₅P", "sort": "in place of P", "height_over_the_boundary_A": 2.5, "neighbours": "1 Al at 1.80 Å and 2 In at 2.22 to 2.29 Å", "replaces_atom": 85, "moved_off_that_site_A": 0.6, "counts_as_the_interface": true, "energy_eV": {"r2SCAN": 0.67}, "band_offset_shift_eV": {"r2SCAN": null}}, {"relaxed_in": "r2SCAN", "place": "the second atomic layer of In₀.₅Al₀.₅P", "sort": "in place of P", "height_over_the_boundary_A": 2.8, "neighbours": "2 Al at 1.79 Å", "replaces_atom": 85, "moved_off_that_site_A": 0.6, "moment_muB": {"r2SCAN": 1.0}, "counts_as_the_interface": true, "energy_eV": {"r2SCAN": 0.0, "HSE06": 0.0}, "band_offset_shift_eV": {"r2SCAN": 0.01, "HSE06": 0.0}}, {"relaxed_in": "r2SCAN", "place": "the second atomic layer of In₀.₅Al₀.₅P", "sort": "in place of P", "height_over_the_boundary_A": 3.2, "neighbours": "1 Al at 1.80 Å and 2 In at 2.22 to 2.29 Å", "replaces_atom": 85, "moved_off_that_site_A": 0.6, "counts_as_the_interface": true, "energy_eV": {"r2SCAN": 0.65}, "band_offset_shift_eV": {"r2SCAN": null}}, {"relaxed_in": "r2SCAN", "place": "the interior of In₀.₅Al₀.₅P", "sort": "in place of P", "height_over_the_boundary_A": 14.2, "neighbours": "2 Al at 1.79 Å", "replaces_atom": 117, "moved_off_that_site_A": 0.7, "moment_muB": {"r2SCAN": 1.0}, "counts_as_the_interface": false, "energy_eV": {"r2SCAN": 0.01, "HSE06": 0.01}}], "change_in_an_electrons_potential_energy": {"about": "In r²SCAN, with the dopant on that lowest site: the median over the other atoms in slices of 4 Å, against the deep atoms of In₀.₅Ga₀.₅P.", "height_over_the_boundary_A": [-26, -22, -18, -14, -10, -6, -1, 2, 6, 10, 14, 18, 22, 26, 28], "eV": [0.0, 0.0, 0.0, 0.0, 0.0, 0.0, 0.0, 0.1, -0.01, 0.01, 0.0, 0.0, 0.0, 0.0, 0.0]}, "why_null": ["For a shift in sites: the doped cell has a partly filled band or bent bands, so that the shift depends on where it's read."], "structures": {"about": "Cartesian positions in Å, both relaxed in r²SCAN. The doped one has the lowest site at the interface, and began from PET-MAD's relaxed structure. Atoms count from 1.", "cell": [[8.032, 0.0, 0.0], [0.0, 8.032, 0.0], [0.0, 0.0, 56.7948]], "boundary_z": 27.65, "clean": ["In 0.000 -0.001 0.709", "In 4.016 4.017 0.709", "Ga 4.015 0.001 0.718", "Ga 0.000 4.015 0.718", "P 2.092 -0.088 2.131", "P 6.108 3.928 2.131", "P 5.939 0.087 2.131", "P 1.923 4.103 2.131", "In 2.006 2.008 3.546", "In 6.024 6.024 3.546", "Ga 2.008 6.024 3.549", "Ga 6.022 2.008 3.549", "P 4.099 1.923 4.965", "P 0.085 5.938 4.965", "P 3.931 6.111 4.965", "P -0.088 2.094 4.965", "In -0.001 0.000 6.382", "In 4.013 4.017 6.383", "Ga 4.015 0.001 6.382", "Ga -0.002 4.016 6.383", "P 2.093 -0.084 7.800", "P 6.108 3.932 7.800", "P 5.936 0.088 7.800", "P 1.920 4.103 7.800", "In 2.003 2.009 9.218", "In 6.021 6.026 9.218", "Ga 2.006 6.026 9.217", "Ga 6.019 2.010 9.217", "P 4.098 1.927 10.635", "P 0.083 5.941 10.635", "P 3.927 6.114 10.635", "P -0.090 2.097 10.635", "In -0.005 0.003 12.053", "In 4.010 4.020 12.053", "Ga 4.011 0.005 12.052", "Ga -0.005 4.019 12.052", "P 2.089 -0.079 13.470", "P 6.104 3.936 13.470", "P 5.933 0.092 13.470", "P 1.916 4.108 13.471", "In 2.001 2.014 14.888", "In 6.017 6.030 14.887", "Ga 2.002 6.031 14.888", "Ga 6.017 2.014 14.887", "P 4.095 1.931 16.305", "P 0.079 5.945 16.305", "P 3.924 6.118 16.305", "P -0.093 2.101 16.305", "In -0.006 0.007 17.723", "In 4.009 4.025 17.724", "Ga 4.009 0.009 17.723", "Ga -0.008 4.023 17.723", "P 2.088 -0.077 19.141", "P 6.103 3.939 19.141", "P 5.931 0.095 19.140", "P 1.914 4.110 19.140", "In 2.003 2.016 20.559", "In 6.019 6.033 20.559", "Ga 2.002 6.032 20.558", "Ga 6.018 2.016 20.558", "P 4.097 1.931 21.976", "P 0.081 5.945 21.976", "P 3.924 6.117 21.976", "P -0.092 2.100 21.976", "In -0.002 0.006 23.395", "In 4.012 4.024 23.395", "Ga 4.012 0.008 23.391", "Ga -0.005 4.022 23.392", "P 2.093 -0.081 24.811", "P 6.108 3.936 24.811", "P 5.933 0.088 24.809", "P 1.916 4.102 24.810", "In 2.009 2.010 26.233", "In 6.024 6.029 26.233", "Ga 2.007 6.026 26.224", "Ga 6.024 2.011 26.223", "P 4.107 1.921 27.649", "P 0.090 5.936 27.649", "P 3.925 6.110 27.648", "P -0.090 2.093 27.648", "In 0.003 -0.001 29.070", "In 4.018 4.015 29.071", "Al 4.018 -0.002 29.066", "Al 0.001 4.014 29.065", "P 2.102 -0.095 30.490", "P 6.117 3.923 30.490", "P 5.936 0.083 30.490", "P 1.918 4.098 30.490", "In 2.013 2.001 31.914", "In 6.028 6.019 31.915", "Al 2.011 6.017 31.911", "Al 6.028 2.003 31.911", "P 4.112 1.911 33.335", "P 0.095 5.926 33.335", "P 3.929 6.106 33.335", "P -0.086 2.091 33.335", "In 0.005 -0.007 34.757", "In 4.020 4.008 34.758", "Al 4.022 -0.008 34.756", "Al 0.004 4.008 34.757", "P 2.104 -0.099 36.179", "P 6.119 3.917 36.179", "P 5.939 0.081 36.179", "P 1.922 4.098 36.180", "In 2.014 1.999 37.602", "In 6.029 6.015 37.602", "Al 2.014 6.016 37.601", "Al 6.029 1.999 37.601", "P 4.112 1.910 39.024", "P 0.096 5.926 39.024", "P 3.931 6.107 39.024", "P -0.085 2.091 39.024", "In 0.004 -0.007 40.446", "In 4.019 4.009 40.446", "Al 4.021 -0.008 40.447", "Al 0.003 4.009 40.446", "P 2.103 -0.096 41.868", "P 6.117 3.920 41.868", "P 5.938 0.085 41.869", "P 1.921 4.101 41.868", "In 2.010 2.003 43.290", "In 6.026 6.019 43.291", "Al 2.010 6.019 43.290", "Al 6.027 2.003 43.291", "P 4.109 1.914 44.712", "P 0.092 5.930 44.712", "P 3.928 6.111 44.713", "P -0.088 2.096 44.714", "In 0.000 -0.004 46.135", "In 4.015 4.013 46.134", "Al 4.017 -0.002 46.135", "Al 0.000 4.014 46.135", "P 2.098 -0.090 47.557", "P 6.114 3.926 47.557", "P 5.935 0.091 47.558", "P 1.918 4.107 47.557", "In 2.007 2.008 48.979", "In 6.024 6.025 48.979", "Al 2.008 6.024 48.980", "Al 6.024 2.009 48.980", "P 4.106 1.918 50.401", "P 0.090 5.934 50.402", "P 3.926 6.117 50.402", "P -0.091 2.101 50.402", "In 0.000 0.001 51.822", "In 4.015 4.017 51.822", "Al 4.016 0.002 51.826", "Al -0.001 4.018 51.826", "P 2.096 -0.091 53.247", "P 6.112 3.926 53.247", "P 5.935 0.094 53.246", "P 1.919 4.109 53.246", "In 2.008 2.009 54.666", "In 6.023 6.026 54.666", "Al 2.007 6.025 54.671", "Al 6.024 2.010 54.672", "P 4.102 1.918 56.089", "P 0.085 5.933 56.088", "P 3.929 6.115 56.088", "P -0.087 2.098 56.088"], "doped": ["In -0.004 0.006 0.699", "In 4.012 4.022 0.699", "Ga 4.012 0.006 0.707", "Ga -0.004 4.022 0.707", "P 2.088 -0.082 2.127", "P 6.104 3.935 2.127", "P 5.936 0.093 2.127", "P 1.920 4.109 2.127", "In 2.005 2.014 3.548", "In 6.020 6.030 3.549", "Ga 2.004 6.030 3.551", "Ga 6.020 2.014 3.551", "P 4.097 1.928 4.974", "P 0.082 5.944 4.974", "P 3.927 6.116 4.974", "P -0.088 2.100 4.974", "In -0.003 0.006 6.397", "In 4.013 4.022 6.397", "Ga 4.013 0.006 6.398", "Ga -0.003 4.022 6.397", "P 2.090 -0.080 7.822", "P 6.106 3.936 7.821", "P 5.935 0.092 7.821", "P 1.919 4.107 7.821", "In 2.005 2.014 9.245", "In 6.021 6.029 9.244", "Ga 2.005 6.029 9.245", "Ga 6.021 2.014 9.245", "P 4.099 1.929 10.669", "P 0.082 5.944 10.669", "P 3.928 6.115 10.668", "P -0.089 2.100 10.669", "In -0.003 0.006 12.092", "In 4.014 4.022 12.093", "Ga 4.014 0.005 12.091", "Ga -0.003 4.022 12.094", "P 2.091 -0.080 13.514", "P 6.107 3.936 13.519", "P 5.936 0.091 13.516", "P 1.920 4.108 13.517", "In 2.006 2.013 14.938", "In 6.022 6.031 14.942", "Ga 2.006 6.031 14.939", "Ga 6.021 2.012 14.941", "P 4.098 1.925 16.365", "P 0.085 5.947 16.365", "P 3.927 6.117 16.364", "P -0.087 2.097 16.362", "In 0.002 0.008 17.792", "In 4.013 4.021 17.784", "Ga 4.011 0.004 17.793", "Ga -0.001 4.021 17.783", "P 2.091 -0.079 19.225", "P 6.109 3.934 19.202", "P 5.937 0.092 19.212", "P 1.920 4.106 19.207", "In 2.013 2.022 20.644", "In 6.026 6.025 20.627", "Ga 2.001 6.019 20.640", "Ga 6.022 2.017 20.631", "P 4.110 1.947 22.066", "P 0.075 5.923 22.065", "P 3.933 6.110 22.049", "P -0.091 2.100 22.056", "In 0.000 0.000 23.463", "In 4.037 4.040 23.506", "Ga 4.017 0.004 23.458", "Ga -0.017 4.002 23.505", "P 2.099 -0.084 24.868", "P 6.110 3.934 24.976", "P 5.937 0.082 24.879", "P 1.921 4.105 24.900", "In 2.025 1.998 26.300", "In 6.076 6.077 26.366", "Ga 2.024 6.038 26.300", "Ga 5.968 1.947 26.359", "P 4.039 1.740 27.813", "P 0.160 6.085 27.797", "P 3.937 6.061 27.709", "P -0.084 2.148 27.694", "In 0.108 0.171 29.273", "In 4.032 3.928 29.057", "Al 3.875 -0.217 29.316", "Al 0.015 4.078 29.087", "O 2.565 -0.557 30.489", "P 6.123 3.921 30.489", "P 5.927 0.064 30.518", "P 1.941 4.117 30.457", "In 1.837 1.913 31.713", "In 6.115 6.010 31.927", "Al 2.226 6.165 31.662", "Al 5.962 1.992 31.887", "P 3.960 1.852 33.183", "P 0.276 6.000 33.172", "P 3.977 6.104 33.271", "P -0.147 2.094 33.290", "In 0.011 -0.015 34.688", "In 3.964 3.966 34.623", "Al 4.002 -0.014 34.679", "Al 0.055 4.074 34.621", "P 2.100 -0.090 36.120", "P 6.114 3.931 36.013", "P 5.930 0.093 36.087", "P 1.916 4.109 36.107", "In 2.008 2.012 37.531", "In 6.001 6.007 37.489", "Al 2.004 6.025 37.532", "Al 6.037 2.028 37.486", "P 4.123 1.931 38.931", "P 0.067 5.929 38.931", "P 3.925 6.114 38.948", "P -0.098 2.106 38.940", "In -0.014 -0.001 40.358", "In 4.016 4.017 40.374", "Al 4.020 0.010 40.361", "Al -0.008 4.020 40.370", "P 2.093 -0.085 41.781", "P 6.111 3.930 41.803", "P 5.930 0.096 41.797", "P 1.913 4.111 41.793", "In 2.001 2.009 43.218", "In 6.020 6.030 43.225", "Al 2.004 6.032 43.216", "Al 6.020 2.012 43.227", "P 4.099 1.921 44.649", "P 0.089 5.940 44.649", "P 3.919 6.121 44.649", "P -0.093 2.102 44.652", "In -0.003 0.004 46.079", "In 4.010 4.021 46.076", "Al 4.010 0.005 46.078", "Al -0.003 4.022 46.077", "P 2.094 -0.085 47.508", "P 6.109 3.931 47.503", "P 5.929 0.096 47.505", "P 1.913 4.112 47.506", "In 2.004 2.014 48.934", "In 6.019 6.029 48.933", "Al 2.004 6.029 48.935", "Al 6.019 2.014 48.933", "P 4.102 1.923 50.362", "P 0.085 5.938 50.362", "P 3.922 6.120 50.362", "P -0.095 2.105 50.361", "In -0.005 0.006 51.788", "In 4.012 4.021 51.788", "Al 4.012 0.006 51.791", "Al -0.005 4.021 51.791", "P 2.092 -0.086 53.218", "P 6.108 3.930 53.219", "P 5.931 0.097 53.218", "P 1.915 4.113 53.218", "In 2.004 2.013 54.643", "In 6.020 6.030 54.644", "Al 2.004 6.030 54.648", "Al 6.020 2.014 54.649", "P 4.098 1.923 56.072", "P 0.082 5.940 56.072", "P 3.925 6.120 56.072", "P -0.090 2.104 56.072"]}, "run_times": ["r²SCAN relaxation in our DFT code, 30 runs (160 atoms): 151 to 477 s each on 16 vCPUs (AMD EPYC).", "search of the dopant's sites with the learned potential PET-MAD (160 atoms): 320 s on 16 vCPUs (AMD EPYC).", "r²SCAN single point in our DFT code, 18 runs (160 atoms): 44 to 408 s each on 16 vCPUs (AMD EPYC).", "r²SCAN relaxation in our DFT code, 2 runs (160 atoms): 348 to 525 s each on 32 vCPUs (AMD EPYC, Intel Xeon).", "r²SCAN single point in our DFT code, 2 runs (160 atoms): 600 to 862 s each on 60 vCPUs (Intel Xeon).", "r²SCAN single point in our DFT code, 8 runs (160 atoms): 312 to 380 s each on 32 vCPUs (AMD EPYC).", "HSE06 single point in our DFT code (160 atoms): 191 s on 16 vCPUs (AMD EPYC).", "HSE06 single point in our DFT code, 8 runs (160 atoms): 75 to 667 s each on 32 vCPUs (AMD EPYC, Intel Xeon).", "r²SCAN band edges of a bulk crystal in our DFT code, 4 runs (8 atoms): 6 to 13 s each on 16 vCPUs (AMD EPYC).", "HSE06 band edges of a bulk crystal in our DFT code, 2 runs (8 atoms): 25 to 29 s each on 16 vCPUs (AMD EPYC)."]}